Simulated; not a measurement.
{"formula": "PdSi3P2", "space_group": "P1", "property": "Raman spectrum", "method": {"name": "harmonic modes at Γ, from force constants, Born charges and Raman tensors by perturbation theory in r²SCAN, with Placzek's formula for a powder's areas at 532 nm and 300 K, off resonance", "program": "The DFT code, with our own scripts for the modes, their symmetries and their areas", "known_error": "In our tests on 40 insulators, half of 110 measured Raman lines were met within 1.4%, and nine in ten within 7%."}, "notes": ["Strongest means of largest area. Widths aren't calculated, and a narrow line may stand taller.", "Only a few kinds of bond are examined in naming a mode's motion, so it may also stretch others.", "Stability away from Γ wasn't calculated."], "caution": "Some of these results are doubtful; see the notes after them.", "values": {"lines_allowed_by_symmetry": 33, "strongest_line_cm-1": null, "strongest_line_percent_of_area": null, "strongest_line_efficiency_1e-9_per_cm_per_sr": null, "total_efficiency_1e-9_per_cm_per_sr": null, "lines": [{"frequency_cm-1": 135, "symmetry": "A", "area_percent_of_strongest": null, "kinetic_energy_and_motion": "Pd 76%"}, {"frequency_cm-1": 151, "symmetry": "A", "area_percent_of_strongest": null, "kinetic_energy_and_motion": "Pd 78%"}, {"frequency_cm-1": 157, "symmetry": "A", "area_percent_of_strongest": null, "kinetic_energy_and_motion": "Si 54%, P 33%"}, {"frequency_cm-1": 176, "symmetry": "A", "area_percent_of_strongest": null, "kinetic_energy_and_motion": "Pd 41%, Si 35%, P 24%"}, {"frequency_cm-1": 178, "symmetry": "A", "area_percent_of_strongest": null, "kinetic_energy_and_motion": "Pd 62%, Si 23%, P 15%"}, {"frequency_cm-1": 189, "symmetry": "A", "area_percent_of_strongest": null, "kinetic_energy_and_motion": "Si 39%, P 32%, Pd 29%"}, {"frequency_cm-1": 202, "symmetry": "A", "area_percent_of_strongest": null, "kinetic_energy_and_motion": "Si 43%, P 38%, Pd 19%"}, {"frequency_cm-1": 208, "symmetry": "A", "area_percent_of_strongest": null, "kinetic_energy_and_motion": "Si 51%, P 44%"}, {"frequency_cm-1": 222, "symmetry": "A", "area_percent_of_strongest": null, "kinetic_energy_and_motion": "Si 60%, P 20%, Pd 20%"}, {"frequency_cm-1": 232, "symmetry": "A", "area_percent_of_strongest": null, "kinetic_energy_and_motion": "Si 50%, P 38%"}, {"frequency_cm-1": 247, "symmetry": "A", "area_percent_of_strongest": null, "kinetic_energy_and_motion": "P 38%, Si 32%, Pd 30%"}, {"frequency_cm-1": 248, "symmetry": "A", "area_percent_of_strongest": null, "kinetic_energy_and_motion": "P 52%, Si 38%"}, {"frequency_cm-1": 263, "symmetry": "A", "area_percent_of_strongest": null, "kinetic_energy_and_motion": "Si 57%, P 39%"}, {"frequency_cm-1": 269, "symmetry": "A", "area_percent_of_strongest": null, "kinetic_energy_and_motion": "Si 57%, P 35%"}, {"frequency_cm-1": 274, "symmetry": "A", "area_percent_of_strongest": null, "kinetic_energy_and_motion": "Si 58%, P 35%"}, {"frequency_cm-1": 288, "symmetry": "A", "area_percent_of_strongest": null, "kinetic_energy_and_motion": "Si 54%, P 29%, Pd 17%"}, {"frequency_cm-1": 298, "symmetry": "A", "area_percent_of_strongest": null, "kinetic_energy_and_motion": "Si 68%, P 19%"}, {"frequency_cm-1": 306, "symmetry": "A", "area_percent_of_strongest": null, "kinetic_energy_and_motion": "Si 48%, P 45%"}, {"frequency_cm-1": 325, "symmetry": "A", "area_percent_of_strongest": null, "kinetic_energy_and_motion": "Si 75%"}, {"frequency_cm-1": 385, "symmetry": "A", "area_percent_of_strongest": null, "kinetic_energy_and_motion": "Si 58%, P 41%; stretches Si–P"}, {"frequency_cm-1": 388, "symmetry": "A", "area_percent_of_strongest": null, "kinetic_energy_and_motion": "Si 60%, P 38%; stretches Si–P"}, {"frequency_cm-1": 412, "symmetry": "A", "area_percent_of_strongest": null, "kinetic_energy_and_motion": "Si 55%, P 45%; stretches Si–P"}, {"frequency_cm-1": 420, "symmetry": "A", "area_percent_of_strongest": null, "kinetic_energy_and_motion": "Si 55%, P 44%; stretches Si–P"}, {"frequency_cm-1": 434, "symmetry": "A", "area_percent_of_strongest": null, "kinetic_energy_and_motion": "Si 94%; stretches Si–Si"}, {"frequency_cm-1": 441, "symmetry": "A", "area_percent_of_strongest": null, "kinetic_energy_and_motion": "Si 53%, P 47%; stretches Si–P"}, {"frequency_cm-1": 443, "symmetry": "A", "area_percent_of_strongest": null, "kinetic_energy_and_motion": "Si 52%, P 47%; stretches Si–P"}, {"frequency_cm-1": 453, "symmetry": "A", "area_percent_of_strongest": null, "kinetic_energy_and_motion": "Si 88%; stretches Si–Si"}, {"frequency_cm-1": 464, "symmetry": "A", "area_percent_of_strongest": null, "kinetic_energy_and_motion": "Si 51%, P 49%; stretches Si–P"}, {"frequency_cm-1": 471, "symmetry": "A", "area_percent_of_strongest": null, "kinetic_energy_and_motion": "Si 53%, P 46%; stretches Si–P"}, {"frequency_cm-1": 477, "symmetry": "A", "area_percent_of_strongest": null, "kinetic_energy_and_motion": "Si 51%, P 49%; stretches Si–P"}, {"frequency_cm-1": 482, "symmetry": "A", "area_percent_of_strongest": null, "kinetic_energy_and_motion": "Si 52%, P 48%; stretches Si–P"}, {"frequency_cm-1": 492, "symmetry": "A", "area_percent_of_strongest": null, "kinetic_energy_and_motion": "Si 50%, P 50%; stretches Si–P"}, {"frequency_cm-1": 497, "symmetry": "A", "area_percent_of_strongest": null, "kinetic_energy_and_motion": "Si 60%, P 40%; stretches Si–P"}], "optical_modes_by_where_symmetry_allows_them": {"Raman and infrared": "33A"}, "mean_electronic_permittivity": 20.57}, "structure": {"cell": {"a": 4.85, "b": 5.545, "c": 8.098, "alpha": 91.87, "beta": 93.23, "gamma": 108.1}, "sites": [["Pd", "1a", 0, 0, 0], ["Pd", "1a", 0.1436, 0.2787, 0.4409], ["Si", "1a", 0.2051, 0.736, 0.8371], ["Si", "1a", 0.32, 0.0296, 0.2464], ["Si", "1a", 0.4994, 0.3067, 0.6749], ["Si", "1a", 0.7111, 0.6155, 0.111], ["Si", "1a", 0.8085, 0.2443, 0.1962], ["Si", "1a", 0.8124, 0.8882, 0.5132], ["P", "1a", 0.3404, 0.4058, 0.921], ["P", "1a", 0.4399, 0.6766, 0.3257], ["P", "1a", 0.6425, 0.9798, 0.7578], ["P", "1a", 0.9401, 0.5543, 0.6038]], "relaxed_in": "r²SCAN", "starting_structure": "a calculated one from the Alexandria database"}, "ground_state": {"method": "r²SCAN", "program": "dft", "energy_above_hull_meV_per_atom": 7, "magnetic_order": "none"}, "notes_on_the_results": {"notes": ["In r²SCAN the crystal has almost no gap, so any laser would be in resonance. So the lines' areas are unsettled, and nothing that rests on them counts as a value.", "By the unsettled areas, the line of largest area, at 263 cm⁻¹ and of symmetry A, has an efficiency of 10776 × 10⁻⁹ per cm and steradian, and 10% of the area of all the transverse lines. Together, they have 108464 × 10⁻⁹ per cm and steradian.", "The line at 274 cm⁻¹ is 85% as strong as the strongest, so a small error could make them change places.", "In the vibration at 263 cm⁻¹, with the largest move of an atom taken as 0.1 Å, the first-order changes of length include −0.02 to +0.04 Å for Si–P (2.24 to 2.32 Å long, and changing most at 2.32), −0.02 to +0.01 Å for Si–Si (2.36 to 2.37 Å long), −0.11 to +0.06 Å for Pd–Si (2.37 to 2.46 Å long, and changing most at 2.46) and 0.00 to +0.07 Å for Pd–P (2.45 to 2.52 Å long, and changing most at 2.47).", "For the three strongest lines by the unsettled areas, the sites with at least 15% of the kinetic energy are: none in the A line at 263 cm⁻¹; none in the A line at 274 cm⁻¹; Si2 (29%) and Si5 (28%) in the A line at 298 cm⁻¹. An element's sites are numbered in the structure's order.", "With a least direct gap of only 0.79 eV in r²SCAN, the Raman strengths are rough, and in our test a gap of 1.2 eV gave ZnO the wrong strongest line. They grow fast as a gap narrows, so any error in the gap shows in them, and a laser of 2.33 eV that is near the real gap, or above it, gives other strengths, by resonance.", "Polar modes are given at their transverse frequencies, with only the Raman area that is scattered within about 15 cm⁻¹ of those. Their longitudinal and oblique waves scatter at other frequencies, up to 505 cm⁻¹, and are left out of the lines, the total and the shares.", "The remaining notes are on the crystal's structure and ground state.", "In r²SCAN, a gap as narrow as this crystal's is often half the real one, or less."]}, "run_times": {"this_property": ["r²SCAN DFPT Γ-point phonons, permittivity and Born charges with their ground state (12 atoms, 192 k-points, further k-points of its own for the field's response): 3.1 min on 16 vCPUs (AMD EPYC).", "r²SCAN DFPT Raman tensors and χ⁽²⁾ with their ground state (12 atoms, 60 k-points, 360-point k-mesh for the density and further k-points of its own for the field's response): 27 min on 16 vCPUs (AMD EPYC).", "Together these used 7.9 vCPU-hours."]}}